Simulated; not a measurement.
{"formula": "Cu2As4S3Cl2", "space_group": "P2_1/m", "property": "orbital make-up of the electronic states", "method": {"name": "r²SCAN+rVV10, with Löwdin's projections of the states", "program": "our DFT code", "known_error": "In our tests on 61 crystals, our DFT code and VASP agreed within 0.05 eV on a centre and 1 point on a share nine times in ten, but another choice of orbitals often changes a share by 10 to 60% of itself, and typically moves a centre by 0.1 eV, or by 0.3 for an early metal's d and 0.7 for a metal's p."}, "notes": ["Our DFT code projects the states on free atoms' orbitals, made orthogonal by Löwdin's method, and our own script averages over energy, so counts and shares are approximate.", "A shell's centre is the mean energy of the middle 80% of its filled states, over all its element's atoms, and its marks are the means around their 10% and 90% points. Its count includes its share of the bonds, so a formally empty shell has one too.", "The shares of the highest filled and the lowest empty state are means over any states that are degenerate with them. Those within 0.3 eV can differ, since a flatter band nearby can outweigh that state.", "The rest of the states lies in shells that aren't named, such as most elements' outer s, or in no orbital, as between the atoms. Most metals' empty p shells aren't projected on, so their neighbours' counts and shares take in part of that weight.", "The remaining notes are on the crystal's structure and ground state.", "r²SCAN binds monovalent Cu in halides too weakly against divalent Cu and the metal, by 0.3 to 0.5 eV for each Cu atom in our tests against measurement. So it makes the real CuCl, CuBr and CuI unstable, and halides with less Cu too stable.", "r²SCAN+rVV10 puts Cu's and Ag's filled d levels too high, so such a compound's gap is typically 0.6 to 1.1 eV too narrow, and can close."], "values": {"filled_shells": {"Cu 3d": {"electrons_per_atom": 9.7, "centre_eV": -1.28, "lower_mark_eV": -3.5, "upper_mark_eV": -0.3}, "As 4s": {"electrons_per_atom": 1.8, "centre_eV": -10.34, "lower_mark_eV": -15.1, "upper_mark_eV": -3.6}, "As 4p": {"electrons_per_atom": 3.0, "centre_eV": null, "lower_mark_eV": null, "upper_mark_eV": -1.2}, "S 3p": {"electrons_per_atom": 4.4, "centre_eV": null, "lower_mark_eV": null, "upper_mark_eV": -1.3}, "Cl 3p": {"electrons_per_atom": 5.6, "centre_eV": -3.23, "lower_mark_eV": -4.8, "upper_mark_eV": -0.8}}, "shares_within_0.3_eV_of_the_valence_band_top_percent": {"Cu 3d": 60, "S 3p": 17, "Cl 3p": 14, "As 4p": 5, "the rest": 3}, "shares_within_0.3_eV_of_the_conduction_band_bottom_percent": {"As 4p": 39, "S 3p": 34, "As 4s": 9, "Cu 3d": 3, "Cl 3p": 2, "the rest": 13}, "shares_of_the_highest_filled_state_percent": {"Cu 3d": 58, "S 3p": 21, "Cl 3p": 14, "As 4p": 4, "the rest": 2}, "shares_of_the_lowest_empty_state_percent": {"S 3p": 44, "As 4p": 28, "As 4s": 13, "Cu 3d": 3, "Cl 3p": 1, "the rest": 11}}, "structure": {"cell": {"a": 6.144, "b": 6.897, "c": 11.793, "beta": 102.91}, "sites": [["Cu", "4f", 0.0573, 0.0321, 0.1901], ["As", "2e", 0.4931, 0.25, 0.898], ["As", "2e", 0.5784, 0.25, 0.5958], ["As", "4f", 0.2379, 0.0691, 0.6086], ["S", "2e", 0.7609, 0.25, 0.7866], ["S", "4f", 0.304, -0.0022, 0.8003], ["Cl", "2e", 0.1081, 0.25, 0.0507], ["Cl", "2e", 0.2093, 0.25, 0.3512]], "relaxed_in": "r²SCAN+rVV10", "starting_structure": "a calculated one from the Materials Project"}, "ground_state": {"method": "r²SCAN+rVV10", "program": "our DFT code", "energy_above_hull_meV_per_atom": 33, "magnetic_order": "none"}, "notes_on_the_results": {"notes": ["Part of As 4p lies far down, among the s bands, which pull its lower mark down to −10.8 eV, and can pull its centre too, which comes out at −3.82 eV, so neither is given as a value.", "Part of S 3p lies far down, among the s bands, which pull its lower mark down to −8.0 eV, and can pull its centre too, which comes out at −4.27 eV, so neither is given as a value.", "Energies are from the valence-band top, and states are counted down to −12 eV, or −17 for As 4s, As 4p, S 3p and Cl 3p. A shell may have gaps between its marks, so its centre is a mean and needn't be a level. Weight in a distant band can pull a mark far out, and the centre too."]}, "run_times": {"this_property": ["Our DFT code, r²SCAN+rVV10 single point with density of states (22 atoms, 60 k-points, 400-point k-mesh for the density of states): 72 s on 16 vCPUs (AMD EPYC)."]}}